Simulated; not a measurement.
{"formula": "SrTcF6", "space_group": "R-3m", "property": "magnetic ordering temperature, exchange couplings and magnons", "method": {"name": "r²SCAN fit to collinear orders' energies, with a classical Monte Carlo", "program": "The DFT code and UppASD 6.0.2", "known_error": "On insulators in our tests, it came within a quarter of the measured ordering temperature for 8 of 17, and was mostly too high."}, "notes": ["These values belong to the calculated collinear order, which may well not be the real one, and another order would have others.", "The couplings are from the energies of collinear orders, with the relaxed crystal held. 16 runs were made, in cells of up to 32 atoms. The k-meshes have 24 to 48 points.", "The model leaves out anisotropy, which can hold a collinear order against a small gain.", "The Curie–Weiss temperature is much rougher than an ordering temperature, and can have the wrong sign where couplings compete.", "A coupling's neighbours are the number of such pairs that an atom of its first site has, on average.", "With the same couplings, quantum spins S would have mean-field and Curie–Weiss temperatures (S + 1)/S times as large as these classical ones.", "The remaining notes are on the crystal's structure and ground state.", "r²SCAN can choose the wrong magnetic order, or give one to a crystal that really has none."], "caution": "Some of these results are doubtful; see the notes after them.", "values": {"curie_temperature_K": null, "mean_field_temperature_K": null, "curie_weiss_temperature_K": -0.43, "model_keeps_the_order": false, "magnon_bandwidth_meV": null, "mean_spins_with_what_they_induce_μB": {"Tc": 3.0}, "chief_couplings": [{"pair": "Tc–Tc", "distance_Å": 4.8, "neighbours": 6, "J_meV": -0.02}, {"pair": "Tc–Tc", "distance_Å": 6.32, "neighbours": 6, "J_meV": 0.01}, {"pair": "Tc–Tc", "distance_Å": 7.11, "neighbours": 2, "J_meV": -0.01}, {"pair": "Tc–Tc", "distance_Å": 7.22, "neighbours": 6, "J_meV": 0.0}, {"pair": "Tc–Tc", "distance_Å": 8.67, "neighbours": 6, "J_meV": 0.0}]}, "structure": {"cell": {"a": 7.225, "c": 7.112}, "sites": [["Sr", "3a", 0, 0, 0], ["Tc", "3b", 0, 0, 0.5], ["F", "18h", 0.1208, 0.8792, 0.6703]], "relaxed_in": "r²SCAN", "starting_structure": "a calculated one from the Alexandria database"}, "ground_state": {"method": "r²SCAN", "program": "dft", "energy_above_hull_meV_per_atom": 7, "magnetic_order": "ferromagnetic", "kind_of_order_is_decided_in_this_method": false}, "notes_on_the_results": {"notes": ["They are fitted to E = −Σ J e·e over pairs of unit vectors, so a positive J favours parallel spins. There are 5 couplings, out to 8.7 Å, which take in those of longer bonds. The fit misses the energies by 0.00 meV per spin, where those energies span 0.14 meV per spin. One of the orders lies 0.14 meV per spin below the calculated order.", "All of one atom's couplings add up to: Tc −0.11 meV.", "Cooled in UppASD, the model ends in another collinear order, 0.14 meV per spin below this order. In that state the Tc–Tc pairs at 4.80 Å that are parallel in this order have a mean cosine of −1.00, and the Tc–Tc pairs at 7.11 Å that are parallel in this order have a mean cosine of −1.00.", "In a classical Monte Carlo (UppASD) the cooled state orders at 0.51 K, against 0.63 K in mean field. Since that state isn't the collinear order that was calculated, neither of its temperatures is given as a value.", "The remaining notes are on the crystal's structure and ground state.", "The crystal's relaxation began in space group C2/m with 8 atoms in the primitive cell, and ended within 0.03 Å of the higher symmetry of space group R-3m.", "The crystal lies 7 meV per atom above another structure of this formula, one built by analogy with a form of BaIrF₆, in space group R-3.", "The magnetic order is undecided, since the lowest states are too close to rank with confidence.", "The gap depends on the order: in r²SCAN and on the same k-points, another state, with opposed spins and no net moment, has a gap that is 0.20 eV wider.", "Without a U, the gap in r²SCAN of a compound with moments on an open d shell can be several times too narrow."]}, "run_times": {"this_property": ["r²SCAN single point, 4 runs (16 atoms, 48 k-points, spin-polarised): 11 to 13 s each on 4 vCPUs (Intel Xeon), summing to 47 s.", "r²SCAN single point, 12 runs (spin-polarised): from 5 s (16 atoms, 48 k-points) to 15 s (32 atoms, 24 k-points) on 16 vCPUs (Intel Xeon), summing to 1.9 min.", "UppASD, classical Heisenberg Monte Carlo temperature scan with the model's ground state (1 spin and 13 couplings per cell, supercells of some thousands of spins): 18 s on 16 vCPUs (Intel Xeon).", "Together these used 39 vCPU-minutes."]}}